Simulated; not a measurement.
{"formula": "SeOF", "space_group": "P1", "property": "band gap", "method": {"name": "HSE06, without phonons or spin–orbit coupling, but for the values that name the coupling", "program": "dft", "known_error": "In our tests on 150 semiconductors to which it gave 1 to 4 eV, HSE06 missed the measured gap by 0.3 eV on average, and was up to about 1 eV too narrow in ionic ones."}, "notes": ["Coordinates of k are in the reciprocal axes of the conventional cell."], "caution": "The crystal's structure or ground state is in some doubt; see the notes after the results.", "values": {"band_gap_eV": 3.3, "gap_type": "indirect", "valence_top_at": "zone-boundary point k = (0.5, 0.5, 0)", "conduction_bottom_at": "zone-boundary point k = (0, 0, 0.5)", "least_direct_gap_eV": 3.79, "least_direct_gap_at": "zone-boundary point k = (0, 0, 0.5)", "band_gap_with_spin_orbit_eV": 3.29}, "structure": {"cell": {"a": 4.259, "b": 4.373, "c": 5.286, "alpha": 80.05, "beta": 81.7, "gamma": 80.07}, "sites": [["Se", "1a", 0, 0, 0], ["Se", "1a", 0.342, 0.3206, 0.6461], ["O", "1a", 0.3016, 0.6454, 0.7771], ["O", "1a", 0.7163, 0.1405, 0.6909], ["F", "1a", 0.3125, 0.9341, 0.2132], ["F", "1a", 0.8281, 0.344, 0.1353]], "relaxed_in": "r²SCAN+rVV10", "starting_structure": "a calculated one from the Alexandria database"}, "ground_state": {"method": "r²SCAN+rVV10", "program": "dft", "energy_above_hull_meV_per_atom": 144, "band_gap_eV": 2.5, "magnetic_order": "none"}, "notes_on_the_results": {"notes": ["The gap with spin–orbit coupling is HSE06's, less the 0.01 eV that the coupling takes from the gap in r²SCAN on this structure.", "The remaining notes are on the crystal's structure and ground state.", "The crystal's relaxation moved far from the starting structure."]}, "run_times": {"this_property": ["HSE06 single point with band energies (6 atoms, 96 k-points, bands at 4 k-points): 12 s on 16 vCPUs (Intel Xeon).", "r²SCAN single point, 2 runs (6 atoms): 13 s (96 k-points) and 37 s (420 k-points) on 4 vCPUs (Intel Xeon).", "r²SCAN single point with band energies, 2 runs (6 atoms, 96 k-points): 12 s (bands at 14 k-points) and 32 s (bands at 336 k-points) on 4 vCPUs (Intel Xeon).", "r²SCAN+SOC single point with band energies (6 atoms, 96 k-points, with a search for the band edges over many further k-points): 15 s on 16 vCPUs (Intel Xeon).", "Together these used 13 vCPU-minutes.", "Of these, the runs added for a study of the band edges with spin–orbit coupling (methods run: r²SCAN, r²SCAN+SOC) used 10 vCPU-minutes.", "A calculation may also rest on runs that weren't added for it."]}}